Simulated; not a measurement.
{"formula": "Sm2Mn12P7", "space_group": "P-6", "property": "surface energy and work function", "of": {"face": "(2 1 -3 0)", "terminations": ["Mn, with MnP at 0.30 Å, Mn at 0.44 Å, P at 0.64 Å, Mn at 0.86 Å, MnP at 0.98 Å, Mn at 1.27 Å, Mn at 1.55 Å and SmMnP at 1.70 Å beneath it as cut", "Mn, with SmP at 0.14 Å beneath it as cut"]}, "method": {"name": "r²SCAN on a slab", "program": "our DFT code", "known_error": "In our r²SCAN tests on four faces of Fe and Ni, work functions were 0.25 to 1.0 eV too low, and Fe's mean surface energy matched measurement; other magnets' are untested."}, "notes": ["The slab was started in the crystal's magnetic order, and no other was tried at the face.", "The surface stress is rough: in our test on one face of a metal, it went from 0.8 to 1.9 N/m with the mesh and the thickness.", "The moments are sizes, for each element's outermost atoms, however deep those lie. Each is within a sphere whose radius is about 0.4 of its atom's shortest bond, so a change in that bond at the face changes the value by that alone.", "The cut breaks 17.8 Mn–P (2.32 to 2.69 Å), 15.7 Mn–Mn (2.68 to 2.91 Å), 14.7 Sm–Mn (3.15 to 3.35 Å) and 6.3 Sm–P (2.92 to 2.93 Å) bonds per nm², for the two new faces together.", "The slab's two sides differ, so its energy and stress are their means, and any pair of numbers is in the order of the terminations.", "The slab is bare and stoichiometric. A learned potential (PET-OMat) chose its cut and starting positions, from which r²SCAN relaxed it, with its middle held. A reconstruction may have been missed, and no other thickness was tried.", "The remaining notes are on the crystal's structure and ground state.", "Sm is calculated as trivalent, with its 4f electrons held in the core, so their moment and levels are left out. Its PAW file is pslibrary's, regenerated with an added f projector that was set by agreement with VASP.", "r²SCAN can give a metal moments that are too large, or that the real one lacks, and can choose the wrong order.", "r²SCAN's large moments on Mn made several metals' volumes over 5% too large in our tests."], "caution": "The crystal's structure or ground state is in some doubt; see the notes after the results.", "values": {"mean_surface_energy_J_per_m2": 1.51, "work_function_eV": [3.67, 3.47], "mean_tensile_surface_stress_averaged_over_directions_N_per_m": 0.1, "outer_atoms_move_out_from_slab_middle_A": [{"Mn": -0.1}, {"Mn": -0.05}], "moment_within_spheres_of_topmost_atoms_μB": [{"Mn": 3.79}, {"Mn": 3.64}], "their_moment_within_spheres_in_the_crystal_μB": [{"Mn": 3.13}, {"Mn": 2.97}]}, "structure": {"cell": {"a": 9.708, "c": 3.717}, "sites": [["Sm", "1a", 0, 0, 0], ["Sm", "1d", "1/3", "2/3", 0.5], ["Mn", "3j", 0.0978, 0.3821, 0], ["Mn", "3j", 0.3929, 0.217, 0], ["Mn", "3k", 0.05, 0.7635, 0.5], ["Mn", "3k", 0.5377, 0.106, 0.5], ["P", "1e", "2/3", "1/3", 0], ["P", "3j", 0.0805, 0.6213, 0], ["P", "3k", 0.2518, 0.0447, 0.5]], "relaxed_in": "r²SCAN", "starting_structure": "a calculated one from the Materials Project", "slab": {"atoms": 84, "thickness_A": 12.7, "surface_cell": {"a": 3.72, "b": 25.67, "gamma": 90.0}}}, "ground_state": {"method": "r²SCAN", "program": "our DFT code", "energy_above_hull_meV_per_atom": 0, "magnetic_order_without_4f_moments": "antiferromagnetic"}, "notes_on_the_results": {"notes": ["Another cut of this face gives 1.59 J/m², as the mean of its two sides.", "The remaining notes are on the crystal's structure and ground state.", "A non-collinear magnetic order, of which none was calculated, is likely to be lower.", "In its magnetic order, a distortion strains the crystal by up to 0.2% and shifts atoms by up to 0.04 Å, which is averaged out in the structure that is given."]}, "run_times": {"this_property": ["The learned potential PET-OMat, first guess at the structure, which DFT may not use (42 atoms): 11 s on 4 vCPUs (Intel Xeon).", "The learned potential PET-OMat, screening and relaxations of candidate slabs, 3 runs (at most 96 atoms): from 54 s (1 face) to 4.0 min (4 faces) on 16 vCPUs (AMD EPYC), summing to 6.0 min.", "Our DFT code, r²SCAN relaxation in a fixed cell, 4 runs (spin-polarised, cell with vacuum): from 4.7 min (42 atoms, 40 k-points, 6 steps) to 26 min (84 atoms, 30 k-points, 5 steps) on 16 vCPUs, summing to 63 min.", "Our DFT code, r²SCAN relaxation in a fixed cell (84 atoms, 20 k-points, spin-polarised, cell with vacuum, 6 steps): 16 min on 32 vCPUs (Intel Xeon).", "Our DFT code, r²SCAN single point, 7 runs (spin-polarised): from 6.0 min (42 atoms, 90 k-points, cell with vacuum) to 27 min (84 atoms, 60 k-points, cell with vacuum) on 16 vCPUs (Intel Xeon), summing to 90 min.", "Our DFT code, r²SCAN single point (84 atoms, 60 k-points, spin-polarised, cell with vacuum): 16 min on 32 vCPUs (Intel Xeon).", "Together these used 59 vCPU-hours.", "These runs were for 5 cuts of its faces together."]}}